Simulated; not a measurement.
{"formula": "Ba2CuZn2", "space_group": "C2/m", "property": "electric field gradients and quadrupole couplings", "method": {"name": "r²SCAN", "program": "dft", "known_error": "In our tests on 74 crystals, 83 quadrupole couplings of various elements lay typically 10% from the measured ones, and within 25% four times in five, though small ones can be far off."}, "notes": ["The gradients are for atoms at rest. Vzz is the tensor's principal value of largest size. A coupling is the size of eQVzz/h, for the isotope's tabulated quadrupole moment Q (Stone, IAEA, INDC(NDS)-0833, 2021). A site's number counts its element's sites in the structure's order."], "caution": "Some of these results are doubtful; see the notes after them.", "structure": {"cell": {"a": 12.077, "b": 4.429, "c": 12.216, "beta": 113.12}, "sites": [["Ba", "4i", 0.0909, 0, 0.393], ["Ba", "4i", 0.3015, 0, 0.8614], ["Cu", "4i", 0.4278, 0, 0.1782], ["Zn", "4i", 0.04, 0, 0.9093], ["Zn", "4i", 0.3766, 0, 0.3653]], "relaxed_in": "r²SCAN", "starting_structure": "a guess, made by putting other elements into a known structure and scaling its cell"}, "values": {"sites": {"Ba1": {"Vzz_1e21_V_per_m2": -5.54, "asymmetry": 0.5, "isotope": "137Ba", "quadrupole_coupling_size_MHz": 31.6, "highest_NQR_line_MHz": 16.5}, "Ba2": {"Vzz_1e21_V_per_m2": -7.59, "asymmetry": 0.23, "isotope": "137Ba", "quadrupole_coupling_size_MHz": 43.3, "highest_NQR_line_MHz": 21.8}, "Cu": {"Vzz_1e21_V_per_m2": 4.55, "asymmetry": 0.14, "Vzz_axis": "at 87° to its shortest bond (to Zn)", "isotope": "63Cu", "quadrupole_coupling_size_MHz": 24.2, "highest_NQR_line_MHz": 12.2}, "Zn1": {"Vzz_1e21_V_per_m2": 5.94, "asymmetry": 0.06, "isotope": "67Zn", "quadrupole_coupling_size_MHz": 17.5, "highest_NQR_line_MHz": 5.26}, "Zn2": {"Vzz_1e21_V_per_m2": -4.61, "asymmetry": 0.44, "isotope": "67Zn", "quadrupole_coupling_size_MHz": 13.6, "highest_NQR_line_MHz": 3.94}}}, "ground_state": {"method": "r²SCAN", "program": "dft", "energy_above_hull_meV_per_atom": 51, "magnetic_order": "none"}, "notes_on_the_results": {"notes": ["By Löwdin's projections, Cu's d orbitals hold 9.80 electrons, and dxy + dx²−y² − (dxz + dyz)/2 − dz² is −0.01, with z along the axis of Vzz. These counts move charge from anions to cations, so they compare only between sites with like neighbours, and to about 0.03 electron. A positive imbalance makes Vzz more positive, but uneven p orbitals, which aren't counted, often outweigh it.", "At Ba1, Ba2, Zn1 and Zn2, a coarser mesh of k-points may change the gradient by up to a quarter, or by 0.04 × 10²¹ V/m² where it is small."]}, "run_times": {"this_property": ["r²SCAN single point with electric field gradients, 2 runs (10 atoms): 29 s (675 k-points) and 53 s (1,458 k-points) on 16 vCPUs (AMD EPYC).", "r²SCAN single point (10 atoms, 288 k-points): 22 s on 16 vCPUs (AMD EPYC).", "Together these used 28 vCPU-minutes."]}}